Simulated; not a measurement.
{"formula": "Pr3InN", "space_group": "Pm-3m", "property": "plasma frequency and Fermi velocity", "method": {"name": "r²SCAN+rVV10", "program": "Our DFT code and BoltzTraP2 26.3.1", "known_error": "In our tests on 28 metals, its plasma frequencies missed the measured ones by 13% in the median and were mostly too high, most of all in the magnets Fe and FeSn, at 1.7 and 2.6 times the measured."}, "notes": ["BoltzTraP2 interpolated the bands from 70 irreducible k-points. The sums over the Fermi surface are at 300 K, without spin–orbit coupling. The plasma frequency is Drude's, unscreened. All electrons are taken to have one mean free path λ, which isn't calculated. Correlations that make electrons heavier are left out.", "The remaining notes are on the crystal's structure and ground state.", "Pr is calculated as trivalent, with its 4f electrons held in the core, so their moment and levels are left out. Its PAW file is pslibrary's, regenerated with an added f projector that was set by agreement with VASP."], "values": {"plasma_frequency_eV": 3.19, "rms_fermi_velocity_1e5_m_per_s": 5.37, "resistivity_times_mean_free_path_1e-16_ohm_m2": 25.8}, "structure": {"cell": {"a": 5.06}, "sites": [["Pr", "3c", 0, 0.5, 0.5], ["In", "1a", 0, 0, 0], ["N", "1b", 0.5, 0.5, 0.5]], "relaxed_in": "r²SCAN+rVV10", "starting_structure": "a measured one from the Crystallography Open Database"}, "ground_state": {"method": "r²SCAN+rVV10", "program": "our DFT code", "energy_above_hull_meV_per_atom": 0, "magnetic_order_without_4f_moments": "none"}, "notes_on_the_results": {"notes": ["On their own k-mesh, these sums have 0.35 states per eV and atom at the Fermi level."]}, "run_times": {"this_property": ["Our DFT code, r²SCAN+rVV10 single point with band energies, 2 runs (5 atoms, 500 k-points): 9 s (bands at 35 k-points) and 9 s (bands at 70 k-points) on 4 vCPUs (AMD EPYC).", "Our DFT code, r²SCAN+rVV10 single point with band energies (5 atoms, 500 k-points, bands at 320 k-points): 9 s on 16 vCPUs (AMD EPYC).", "BoltzTraP2, band interpolation and Boltzmann transport, 2 runs (5 atoms): 2 s (5 bands, 70 irreducible k-points) and 3 s (4 bands, 35 irreducible k-points) on 4 vCPUs (AMD EPYC).", "Together these used 3.9 vCPU-minutes."]}}